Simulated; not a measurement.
{"formula": "BiIn3S4", "space_group": "Cc", "property": "point defect", "of": {"defect": "In vacancy", "site": ["In", "4a", 0.0297, 0.3911, 0.7802]}, "method": {"name": "r²SCAN+rVV10 supercell at one k-point, searched from several starting structures in PBEsol, corrected for its size, and set against HSE06's band edges", "program": "VASP 6.6.1, with our DFT code for the band edges and the permittivity, and pydefect 0.10.1 for the correction", "known_error": "This sort of defect wasn't checked systematically, but donors' levels deeper than 0.1 eV were 0.4 eV from measured ones on average, and anion vacancies' 0.6 eV; formation energies were 0.5 eV off for Schottky and Frenkel pairs, nearly all in halides, and a like calculation of neutral oxygen vacancies was 0.8 eV off."}, "notes": ["The remaining notes are on the crystal's structure and ground state.", "With spin–orbit coupling a gap in r²SCAN+rVV10 is usually too narrow, so it needn't be nearer the real one than the gap without."], "caution": "Some of these results are doubtful; see the notes after them.", "structure": {"cell": {"a": 13.401, "b": 7.148, "c": 8.696, "beta": 102.54}, "sites": [["Bi", "4a", 0, 0.0901, 0], ["In", "4a", 0.0297, 0.3911, 0.7802], ["In", "4a", 0.278, 0.0822, 0.6333], ["In", "4a", 0.3022, 0.3843, 0.287], ["S", "4a", 0.1734, 0.3974, 0.6315], ["S", "4a", 0.1995, 0.0974, 0.3321], ["S", "4a", 0.3701, 0.2204, 0.0705], ["S", "4a", 0.453, 0.2276, 0.7365]], "relaxed_in": "r²SCAN+rVV10", "starting_structure": "a calculated one from the Alexandria database"}, "values": {"stable_charges": null, "transition_levels": null, "formation_energy_with_fermi_level_at_valence_band_top_eV": null, "formation_energy_with_fermi_level_in_mid_gap_eV": null}, "ground_state": {"method": "r²SCAN+rVV10", "program": "our DFT code", "energy_above_hull_meV_per_atom": 118, "magnetic_order": "none"}, "notes_on_the_results": {"notes": ["Charges from +1 to −1 were calculated, in a supercell of 48 atoms whose images lie 10.4 Å apart. There, at one mean-value k-point, away from Γ, VASP relaxed eight defect structures with PBEsol, and then, with r²SCAN+rVV10, the best at each charge that the defect held. A relaxation stops, often at its first step in the second functional, once it is predicted to gain under 4 meV more in the first or 8 meV in the second, and that gain is counted. One that runs out of steps may have up to 50 meV left. The size correction (after Kumagai and Oba) uses a static permittivity of 15 to 21 by axis. Of two sites it is on the one that is lowest at a charge of −1, by 0.36 eV in PBEsol. Its other charges were started only there, and on another site its levels may differ.", "The band edges are HSE06's, by our DFT code, 1.2 eV apart. Aligned by the mean electrostatic potential, HSE06's valence-band top lies 0.22 eV below r²SCAN+rVV10's, and its conduction-band bottom 0.09 eV above r²SCAN+rVV10's, whose gap is 0.89 eV with the supercell's settings. These values leave out spin–orbit coupling, which narrows the ground state's gap by 0.13 eV. Unless it is said below, a deep level stays put while those edges move, so its depth changes by that edge's shift.", "The defect's levels aren't settled, since at a charge of +1 the whole cell rearranged. Started from the same rearrangement, the perfect supercell gains nothing that matters in PBEsol, so the rearrangement is the defect's own, and reaches too far for this cell.", "The study goes on without counting those runs of the defect, so none of the numbers below is settled. That leaves no calculated state at a charge of +1, though one there may be stable. It may lie far lower, so any formation energy below may be far too high, and any charge beyond those that were calculated is a guess. As the Fermi level rises through the gap, the defect's charge goes from 0 to −1. (0/−1) lies 0.75 eV above the valence-band top and 0.46 eV below the conduction-band bottom. A missing state could only deepen the acceptor level.", "At a charge of −1, its 3 nearest S (at first 2.54 to 2.62 Å away) move by up to 0.4 Å outwards, and its nearest Bi (at first 2.96 Å away) moves about 0.4 Å outwards. At a charge of 0, with one unpaired electron and 59% of the atoms' spin on one In and one S, its 3 nearest S (at first 2.54 to 2.62 Å away) move by up to 0.4 Å outwards and 0.8 Å inwards, and its nearest Bi (at first 2.96 Å away) moves about 0.55 Å outwards.", "Formation energy, not settled: 1.25 eV with the Fermi level in mid-gap (1.25 eV at the valence-band top and 0.79 eV at the conduction-band bottom), under the conditions of growth that favour the defect most, with a chemical potential, counted from the element at 0 K, of −0.43 eV for In, in equilibrium with elemental Bi, solid In₂S₃ from the Materials Project and solid BiInS (structure by analogy). Under the conditions that favour it least, it costs 0.06 eV more. These energies put the crystal 118 meV per atom above its competing phases of other formulas, so it is taken as level with them, which narrows the chemical potentials' range or fixes them.", "At a charge of −1 the defect can capture a hole from the valence-band top, which frees 0.75 eV. Its luminescence isn't settled, since its levels aren't, so these numbers are only for information. The atoms then move, by 13.2 amu^½ Å in mass-weighted distance, and give 0.51 eV to phonons, so the emission peaks at 0.24 eV. Of that relaxation, 0.06 eV is the correction for the cell's size, mostly for the ions' polarisation beyond it. The motion and its forces are only those within the cell. By the forces that set off that motion, the phonons' mean energy is 8 meV, and so the Huang–Rhys factor is 65. That makes the band 0.15 eV wide at half its height in the cold, and 0.38 eV at 300 K. The two states' parabolas cross 0.03 eV up, which is the classical barrier to capture without light. Any error in HSE06's gap passes into these energies.", "At a charge of +1 at least one starting structure didn't settle, or rearranged the whole cell, and is left out. It didn't settle on every site, so a lower one may have been missed.", "These further numbers aren't settled. A state at a charge of +1 isn't counted, since the whole cell rearranged. If it is counted, then by r²SCAN+rVV10's own states, at +1, 0 and −1, (+1/−1) lies 0.38 eV below the conduction-band bottom. The formation energy in mid-gap is then 0.95 eV, under the conditions of growth that favour the defect most.", "The remaining notes are on the crystal's structure and ground state.", "Spin–orbit coupling narrows the gap in r²SCAN+rVV10 little, if at all. In our tests on such compounds of Pb, Bi or Po, that gap was typically 20 to 30% narrower than HSE06's, which may itself be too wide."]}, "run_times": {"this_property": ["Our DFT code, r²SCAN single point, 2 runs (16 atoms): 21 s (30 k-points) and 37 s (120 k-points) on 4 vCPUs (Intel Xeon).", "Our DFT code, r²SCAN single point with band energies, 3 runs (16 atoms): from 15 s (48 k-points, bands at 4 k-points) to 47 s (72 k-points, bands at 22 k-points) on 4 vCPUs, summing to 1.8 min.", "Our DFT code, HSE06 single point with band energies (16 atoms, 36 k-points, bands at 1 k-point): 1.9 min on 16 vCPUs (AMD EPYC).", "Our DFT code, r²SCAN DFPT Γ-point phonons, permittivity and Born charges with their ground state (16 atoms, 72 k-points, 180-point k-mesh for the density and further k-points of its own for the field's response): 5.4 min on 16 vCPUs (Intel Xeon).", "pydefect, finite-size charge corrections, 17 runs: 1 to 3 s each on 4 vCPUs (Intel Xeon), summing to 34 s.", "Its runs, timed or not, include those on the perfect crystal, and any on an element, but not those behind its hull of competing phases."]}}